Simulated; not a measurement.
{"formula": "RbCuAsCl6", "space_group": "C2", "property": "electric field gradients and quadrupole couplings", "method": {"name": "r²SCAN+U+rVV10 (U = 3 eV on Cu)", "program": "dft", "known_error": "In our tests on 74 crystals, none a known magnet or with a U, 83 quadrupole couplings lay typically 10% from the measured ones, but small ones can be far off, and in four salts with nearly degenerate d orbitals Fe's Mössbauer splittings were mostly 1.6 to 3 times too large."}, "notes": ["The gradients are for atoms at rest. Vzz is the tensor's principal value of largest size. A coupling is the size of eQVzz/h, for the isotope's tabulated quadrupole moment Q (Stone, IAEA, INDC(NDS)-0833, 2021). A site's number counts its element's sites in the structure's order.", "The gradients are those of the magnetic state, whose order, uneven filling of the orbitals or slight distortion can give a site a gradient or an asymmetry that the structure's symmetry forbids. Where it makes a site's atoms differ, the largest is given. An NQR line leaves out the hyperfine field of that order, which would split it.", "The remaining notes are on the crystal's structure and ground state.", "In our tests on five chlorides and bromides, the gap in r²SCAN with a U was up to 1.5 eV too narrow.", "r²SCAN+U+rVV10 can choose the wrong magnetic order, or give one to a crystal that really has none."], "caution": "Some of these results are doubtful; see the notes after them.", "structure": {"cell": {"a": 6.522, "b": 11.162, "c": 7.022, "beta": 90.52}, "sites": [["Rb", "2a", 0, 0, 0], ["Cu", "2b", 0, 0.3221, 0.5], ["As", "2b", 0, 0.6701, 0.5], ["Cl", "4c", 0.1431, 0.5202, 0.3143], ["Cl", "4c", 0.199, 0.2022, 0.2785], ["Cl", "4c", 0.2324, 0.8275, 0.2974]], "relaxed_in": "r²SCAN+U+rVV10 (U = 3 eV on Cu)", "starting_structure": "a calculated one from the Alexandria database"}, "values": {"sites": {"Rb": {"Vzz_1e21_V_per_m2": -2.52, "asymmetry": 0.04, "isotope": "87Rb", "quadrupole_coupling_size_MHz": 8.13, "highest_NQR_line_MHz": 4.07}, "Cu": {"Vzz_1e21_V_per_m2": 17.2, "asymmetry": 0.3, "Vzz_axis": "towards a neighbouring Cl", "isotope": "63Cu", "quadrupole_coupling_size_MHz": 91.3, "highest_NQR_line_MHz": 46.3}, "As": {"Vzz_1e21_V_per_m2": -3.98, "asymmetry": 0.34, "isotope": "75As", "quadrupole_coupling_size_MHz": 29.9, "highest_NQR_line_MHz": 15.3}, "Cl1": {"Vzz_1e21_V_per_m2": 18.7, "asymmetry": 0.23, "isotope": "35Cl", "quadrupole_coupling_size_MHz": 37.0, "highest_NQR_line_MHz": 18.6}, "Cl2": {"Vzz_1e21_V_per_m2": -10.4, "asymmetry": 0.7, "isotope": "35Cl", "quadrupole_coupling_size_MHz": 20.5, "highest_NQR_line_MHz": 11.0}, "Cl3": {"Vzz_1e21_V_per_m2": 11.5, "asymmetry": 1.0, "isotope": "35Cl", "quadrupole_coupling_size_MHz": 22.8, "highest_NQR_line_MHz": 13.1}}}, "ground_state": {"method": "r²SCAN+U+rVV10", "program": "dft", "energy_above_hull_meV_per_atom": 84, "magnetic_order": "ferromagnetic", "kind_of_order_is_decided_in_this_method": false}, "notes_on_the_results": {"notes": ["By Löwdin's projections, Cu's d orbitals hold 9.38 electrons, and dxy + dx²−y² − (dxz + dyz)/2 − dz² is +0.57, with z along the axis of Vzz. These counts move charge from anions to cations, so they compare only between sites with like neighbours, and to about 0.03 electron. A positive imbalance makes Vzz more positive, but uneven p orbitals, which aren't counted, often outweigh it.", "Where the asymmetry is near 1, Vzz's sign and axis say little.", "The remaining notes are on the crystal's structure and ground state.", "The crystal's relaxation moved far from the starting structure.", "The magnetic order is undecided, since the lowest states are too close to rank with confidence.", "The electrons with a U may settle in several states, and this is the lowest that a search found in this cell."]}, "run_times": {"this_property": ["r²SCAN+U+rVV10 single point with electric field gradients (9 atoms, 192 k-points, spin-polarised): 46 s on 16 vCPUs (Intel Xeon).", "r²SCAN+U+rVV10 single point (9 atoms, 192 k-points, spin-polarised): 2.3 min on 16 vCPUs (Intel Xeon).", "Together these used 49 vCPU-minutes."]}}